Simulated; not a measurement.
{"formula": "YPt6In", "space_group": "P4/mmm", "property": "relaxed structure and formation energy", "method": {"name": "r²SCAN", "program": "our DFT code", "known_error": "On alloys and other crystals with few anions or none in our tests, it missed measured formation enthalpies by 0.05 eV per atom and volumes by 1.5% on average. Its competing phases and elements may have used any of our builds. Put on one zero, their energies agreed within 0.13 meV per atom in nine of ten, but about one magnetic run in fifty ended in another state."}, "notes": ["A learned potential took the relaxation's first steps, and DFT finished it. No distortion of lower symmetry was looked for, except any that an order of spins or orbitals brings, so the crystal may be unstable against one.", "The values with spin–orbit coupling rest on a further run, with no atom moved. All the others leave it out. In our tests on six compounds, our DFT code and VASP differed by 0.01 eV per atom on average in the coupling's effect on the formation energy.", "The hull is built from a list of measured and predicted phases of these elements, in the same method. Most of those were relaxed by a learned potential and then loosely by DFT, which in a few left the potential's cell as it was.", "In our tests the cohesive energies of 22 transition metals missed by 0.4 eV per atom on average, and a compound carries its elements' errors in proportion.", "The states at the Fermi level are averaged over about 0.1 eV.", "A label such as Pt1 counts that element's sites, in the structure's order.", "The formation energy is relative to hcp Y (ferromagnetic in r²SCAN, unlike the real metal; the moments lower that metal by about 40 meV per Y atom), fcc Pt and tetragonal In.", "Our list of phases has no other structure of this formula, so none was compared."], "structure": {"cell": {"a": 4.067, "c": 8.07}, "sites": [["Y", "1a", 0, 0, 0], ["Pt", "1c", 0.5, 0.5, 0], ["Pt", "1d", 0.5, 0.5, 0.5], ["Pt", "4i", 0, 0.5, 0.2561], ["In", "1b", 0, 0, 0.5]], "relaxed_in": "r²SCAN", "before_relaxation": {"source": "a calculated one from the Alexandria database", "space_group": "P4/mmm", "cell": {"a": 4.101, "c": 8.137}, "sites": [["Y", "1a", 0, 0, 0], ["Pt", "1c", 0.5, 0.5, 0], ["Pt", "1d", 0.5, 0.5, 0.5], ["Pt", "4i", 0, 0.5, 0.2561], ["In", "1b", 0, 0, 0.5]]}}, "values": {"formation_energy_eV_per_atom": -0.751, "energy_above_hull_meV_per_atom": 0, "cohesive_energy_eV_per_atom": 5.83, "band_gap_eV": 0.0, "states_at_fermi_level_per_eV_per_atom": 0.73, "unenhanced_sommerfeld_coefficient_mJ_per_K2_per_mol_of_atoms": 1.72, "density_g_per_cm3": 17.09, "volume_Å3_per_atom": 16.69, "magnetic_order": "none", "formation_energy_with_spin_orbit_eV_per_atom": -0.709, "band_gap_with_spin_orbit_eV": 0.0, "states_at_fermi_level_with_spin_orbit_per_eV_per_atom": 0.76, "dimensions_of_bonding": 3, "is_polar": false, "nearest_neighbours_Å": {"Pt–In": 2.83, "Pt–Pt": 2.83, "Y–Pt": 2.88}, "neighbours": {"Y": "12 Pt (4 at 2.88 and 8 at 2.90 Å) [cuboctahedron]", "Pt1": "4 Y at 2.88 Å and 8 Pt at 2.90 Å [cuboctahedron]", "Pt2": "8 Pt at 2.83 Å and 4 In at 2.88 Å [cuboctahedron]", "Pt3": "8 Pt (2 at 2.83, 4 at 2.88 and 2 at 2.90 Å), 2 In at 2.83 Å and 2 Y at 2.90 Å [cuboctahedron]", "In": "12 Pt (8 at 2.83 and 4 at 2.88 Å) [cuboctahedron]"}, "lowest_mixture_of_other_formulas": [{"formula": "YPt9In2", "space_group": "P4/mmm", "share_of_atoms": 0.6, "formation_energy_eV_per_atom": -0.644, "structure_is_from": "Alexandria"}, {"formula": "Y3Pt12In", "space_group": "P4/mmm", "share_of_atoms": 0.4, "formation_energy_eV_per_atom": -0.902, "structure_is_from": "Alexandria"}], "energy_above_that_mixture_meV_per_atom": -4}, "notes_on_the_results": {"notes": ["The relaxed crystal is itself among the listed phases, one from Alexandria.", "No lower state came from starting with parallel or opposed spins."]}, "run_times": {"relaxation_and_ground_state": ["The learned potential PET-MAD, first guess at the structure, which DFT may not use (8 atoms): 11 s on 4 vCPUs (Intel Xeon).", "Our DFT code, r²SCAN single point, 11 runs (8 atoms): from 8 s (216 k-points, light settings) to 16 s (216 k-points, spin-polarised, light settings) on 4 vCPUs (AMD EPYC), summing to 2.3 min.", "Our DFT code, r²SCAN relaxation (8 atoms, 294 k-points, 5 steps): 17 s on 4 vCPUs (AMD EPYC).", "Our DFT code, r²SCAN relaxation (8 atoms, 648 k-points, 4 steps): 12 s on 16 vCPUs (AMD EPYC).", "Our DFT code, r²SCAN single point with band energies (8 atoms, 384 k-points, bands at 160 k-points): 17 s on 4 vCPUs (AMD EPYC).", "Our DFT code, r²SCAN single point with density of states (8 atoms, 128 k-points, 1,024-point k-mesh for the density of states): 16 s on 4 vCPUs (AMD EPYC).", "Our DFT code, r²SCAN+SOC single point with density of states (8 atoms, 128 k-points, 1,024-point k-mesh for the density of states): 21 s on 16 vCPUs (AMD EPYC).", "Together these used 22 vCPU-minutes."]}}